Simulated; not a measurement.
{"film": "amorphous In–Zn oxide (In:Zn = 1:2)", "defect": "an oxygen vacancy", "method": "Plane-wave PAW DFT in VASP 6.6.1, with the potentials In_d, Ga_d_GW, Zn, O and H, at 450 eV, in a periodic amorphous cell of about 72 metal atoms, made self-consistent at the one k-point (¼, ¼, ¼). Each run begins with a rough one in PBEsol, which in a charged cell gives a BRMIX warning, as it starts from neutral atoms. Every run is a single point at a structure that r²SCAN relaxed in our DFT code, in a cell that a learned potential had quenched. A defect's structure is a minimum from a search about one site. It needn't be the lowest there, nor its charge the stable one. The cell has one defect for about 100 O, and a uniform background cancels any charge. Its O are matched to the perfect film's by the least movement, which also names any vacant site, and a distance from the defect is from the nearest of that site and its H. r²SCAN and LAK are meta-GGAs, and HSE06 is a screened hybrid. A shift is a core electron's binding energy, as XPS sees it, less its element's mean in the perfect cell. An initial-state shift has no hole, and is that of the depth of r²SCAN's 1s level, for the metals too. A shift with the hole comes from the cost in total energy of taking an electron from one atom's O 1s, In 3d, Ga 2p or Zn 2p shell and out of the cell, while the valence electrons relax, without spin, and the atoms and the other core electrons are held. That cost less the 1s level's depth is set against its mean over eight O, or two atoms of that metal, drawn at random from the perfect cell, and the difference is added to the initial-state shift. A defect's cell is aligned with the perfect one on the levels of the half of the atoms that lie furthest from the defect. The atoms described are any hydroxyl's O, the nearest metal to any H on metal and, where electrons are trapped, the nearby metal or pair of metals whose spheres gain most s electrons in r²SCAN. Beside an H, those must also match the metals that hold the electrons in our DFT code. If that leaves no O or no metal, the most changed one is added, which is that within 4 Å whose 1s level the defect moves most, up or down. In, Ga and Zn count as bonded to O within 2.65, 2.35 and 2.5 Å, and to H within 2.45, 2.2 and 2.25, and H to O within 1.3.", "film's_making": "The film is modelled by 7 cubic, periodic and stoichiometric cells of 156 atoms, with no surface and no hydrogen of their own. A learned potential cooled each from a melt, at 10 K/ps from 1,900 to 700 K, at no pressure. 1 more of this film's cells was dropped for beginning to crystallise. r²SCAN relaxed the cells to zero pressure, though a cube keeps a shear stress of about 1 GPa, and aged them: it put a vacancy (neutral, and +2) or a proton at each O, or a hydride beside each metal atom, relaxed, undid that and relaxed again, and kept any form that was over 0.04 eV lower with no O–O or metal–metal bond. A wider search can still find lower ones. A sputtered or ALD film isn't made so, and its structure may differ.", "known_errors": "An initial-state shift can have the wrong sign beside a defect: in our first 450 or so defects, r²SCAN's hole added 0.4 to 1.0 eV at a hydroxyl, and took 0.3 to 1.0 eV from a metal with trapped electrons, 0.2 ± 0.1 from a hydride's metal and 0.1 ± 0.2 from an O beside a vacancy. Beside a charged defect that was alone, with no free carriers, the shifts would be roughly 0.2 eV higher for each positive charge and lower for each negative one, which can be 100% of them, and that isn't added. The few drawn atoms leave the zero of the shifts with a hole unsure by about 0.04 eV, or 8% of a shift of 0.5 eV. In five defects' cells, a cutoff of 600 eV or four k-points moved r²SCAN's shifts by at most 0.01 eV, or 2% of their mean size. Between gases, such shifts were within about 5% of those of PySCF with all electrons, though each metal had only two or three gases. No larger cell was tried, and no second code has repeated a film.", "lab_check": "Against hydroxyls' measured O 1s shifts in eight crystalline hydroxides and oxyhydroxides, r²SCAN's were 14% (0.16 eV) off on average, mostly too small, which passes our bar of 25%. LAK's and HSE06's were 12% off. In amorphous InGaZnO₄, ZnGa₂O₄ and ZnAl₂O₄, seven separations of O 1s from a metal's line, less the same in that metal's own oxide, were 92% (0.23 eV) off in r²SCAN, which misses that bar, though the sources themselves scatter by 0.1 to 0.3 eV. The shifts of metal–metal bonds in GaSe and InSe had the right sign and were 33% too small, but are too few for a test. No shift at a vacancy or a hydride was checked.", "series": "XPS shifts: oxygen vacancies in amorphous In–Zn oxide (In:Zn = 1:2)", "cell": {"name": "cell 6, site 130", "atoms_with_no_defect": "In24 Zn48 O84", "side_Å": 12.61, "film's_density_g/cm³": 6.17}, "charge": "0", "metals_about_the_vacant_site_in_the_perfect_film": "Zn3", "atoms_within_4_Å_of_the_defect_or_described_below,_by_their_numbers_in_this_cell,_xyz_in_Å": "the vacant site: 0.00 0.00 0.00; Zn 63: 0.99 1.12 0.34; Zn 49: -0.35 -0.54 1.52; Zn 33: 0.62 -1.45 -0.61; O 148: -1.45 1.53 -1.58; O 94: -0.06 -2.53 1.00; Zn 36: -1.39 -0.10 -2.51; O 112: 1.80 1.88 -1.32; O 120: -0.14 -1.66 -2.61; O 122: -2.21 -0.88 2.04; O 127: 0.21 2.62 1.81; Zn 68: 0.05 2.60 -1.91; O 79: -2.56 -1.36 -1.54; O 121: 0.62 -0.22 3.22; O 91: 2.82 1.64 1.18; O 146: 2.18 -2.35 -1.33; In 22: -3.54 -1.06 0.28; Zn 26: 1.61 -2.82 2.09; Zn 41: 2.76 0.47 2.79", "about_this_form": ["In r²SCAN this form's highest filled level lies 0.3 to 0.7 eV under the conduction edge. "], "atoms": [{"line": "O 1s of atom 127", "is": "the most changed O within 4 Å", "neighbours_(and_how_many_O_each_metal_has)": "Zn at 1.98 Å (4 O), In at 2.18 Å (5 O), In at 2.23 Å (6 O), Zn at 2.24 Å (3 O)", "from_the_defect_Å": 3.2, "in_the_perfect_film": "Zn at 1.98 Å (4 O), Zn at 2.03 Å (4 O), In at 2.20 Å (5 O), In at 2.24 Å (6 O)", "moved_from_there_Å": 0.08, "initial-state_shift_in_r²SCAN_eV": 0.1, "of_which_the_change_from_the_perfect_film_eV": -0.19, "shift_with_the_hole_eV": {"r²SCAN": -0.11, "LAK": -0.1, "HSE06": -0.11}}, {"line": "Zn 2p of atom 63", "is": "a metal with a share of the trapped electrons", "neighbours": "O at 2.00, 2.08 and 2.24 Å; nearest metal Zn at 2.44 Å", "from_the_defect_Å": 1.53, "in_the_perfect_film": "O at 1.86, 2.00, 2.02 and 2.03 Å; nearest metal Zn at 2.75 Å", "moved_from_there_Å": 0.39, "s_electrons_gained_in_r²SCAN": 0.06, "initial-state_shift_in_r²SCAN_eV": 1.02, "of_which_the_change_from_the_perfect_film_eV": 0.86, "shift_with_the_hole_eV": {"r²SCAN": 0.35, "LAK": 0.32, "HSE06": 0.31}}, {"line": "Zn 2p of atom 49", "is": "a metal with a share of the trapped electrons", "neighbours": "O at 1.96, 1.99 and 2.08 Å; nearest metal Zn at 2.44 Å", "from_the_defect_Å": 1.65, "in_the_perfect_film": "O at 1.90, 1.94, 1.95 and 2.09 Å; nearest metal Zn at 2.76 Å", "moved_from_there_Å": 0.24, "s_electrons_gained_in_r²SCAN": 0.04, "initial-state_shift_in_r²SCAN_eV": 0.8, "of_which_the_change_from_the_perfect_film_eV": 0.88, "shift_with_the_hole_eV": {"r²SCAN": 0.13, "LAK": 0.06, "HSE06": 0.09}}], "other_atoms_within_4_Å": {"columns": "the atom (and its neighbours), its distance from the defect in Å, its initial-state shift in r²SCAN, and the change in that from the perfect film, in eV", "rows": ["Zn 33 (3 O, was 4 O) 1.70 0.88 0.79", "O 148 (Zn3) 2.63 -0.28 0.12", "O 94 (InZn4) 2.72 0.07 0.09", "Zn 36 (4 O) 2.87 -0.04 0.14", "O 112 (In2Zn2) 2.92 0.15 0.09", "O 120 (InZn3) 3.10 0.39 0.09", "O 122 (InZn3) 3.14 0.20 0.01", "Zn 68 (4 O) 3.22 0.24 -0.06", "O 79 (In3Zn) 3.28 -0.41 0.01", "O 121 (In2Zn2) 3.29 0.15 -0.17", "O 91 (In2Zn2) 3.47 0.21 -0.13", "O 146 (Zn4) 3.47 -0.14 -0.04", "In 22 (5 O) 3.70 -0.08 -0.01", "Zn 26 (4 O) 3.86 0.01 -0.02", "Zn 41 (5 O) 3.95 -0.10 -0.05"]}, "initial-state_shifts_in_r²SCAN_of_the_cell's_83_O": {"mean_change_from_the_perfect_film_of_the_10_within_4_Å_eV": -0.01, "greatest_eV": {"here": 0.58, "at_the_same_sites_in_the_perfect_film": 0.61}, "number_over_+0.8_eV": {"here": 0, "at_the_same_sites_in_the_perfect_film": 0}}, "mean_seconds_for_one_hole_on_16_vCPUs,_with_the_last_two_starting_from_r²SCAN's_orbitals": {"the start in PBEsol": 150, "r²SCAN": 277, "LAK": 385, "HSE06": 1365}, "run_times": ["r²SCAN ground state, with core levels and field gradients, in VASP, 2 runs (155 to 156 atoms): 397 to 458 s each on 16 vCPUs (AMD EPYC).", "single points with a core hole in r²SCAN, then LAK, then HSE06, in VASP, 3 runs (155 atoms): 2,153 to 2,210 s each on 16 vCPUs (Intel Xeon).", "LAK ground state, with core levels and field gradients, in VASP (155 atoms): 748 s on 16 vCPUs (AMD EPYC).", "HSE06 ground state, with core levels and field gradients, in VASP (155 atoms): 1,591 s on 16 vCPUs (Intel Xeon)."]}